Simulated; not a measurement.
{"formula": "Y2ScNi", "space_group": "Imm2", "property": "relaxed structure and formation energy", "method": {"name": "r²SCAN", "program": "dft", "known_error": "On alloys and other crystals with few anions or none in our tests, it missed measured formation enthalpies by 0.05 eV per atom and volumes by 1.5% on average. Its competing phases and elements may have used any of our builds. Put on one zero, their energies agreed within 0.13 meV per atom in nine of ten, but about one magnetic run in fifty ended in another state."}, "notes": ["A learned potential took the relaxation's first steps, and DFT finished it. No distortion of lower symmetry was looked for, except any that an order of spins or orbitals brings, so the crystal may be unstable against one.", "The hull is built from a list of measured and predicted phases of these elements, in the same method. Most of those were relaxed by a learned potential and then loosely by DFT, which in a few left the potential's cell as it was.", "In our tests the cohesive energies of 22 transition metals missed by 0.4 eV per atom on average, and a compound carries its elements' errors in proportion.", "The states at the Fermi level are averaged over about 0.1 eV.", "A label such as Y1 counts that element's sites, in the structure's order.", "The formation energy is relative to hcp Y (ferromagnetic in r²SCAN, unlike the real metal; the moments lower that metal by about 40 meV per Y atom), hcp Sc (ferromagnetic in r²SCAN, unlike the real metal; the moments lower that metal by about 40 meV per Sc atom) and ferromagnetic fcc Ni."], "structure": {"cell": {"a": 3.467, "b": 5.18, "c": 10.738}, "sites": [["Y", "2a", 0, 0, 0], ["Y", "2b", 0, 0.5, 0.1956], ["Sc", "2a", 0, 0, 0.385], ["Ni", "2b", 0, 0.5, 0.7068]], "relaxed_in": "r²SCAN", "before_relaxation": {"source": "a calculated one from the Alexandria database", "space_group": "Imm2", "cell": {"a": 3.484, "b": 5.163, "c": 10.73}, "sites": [["Y", "2a", 0, 0, 0], ["Y", "2b", 0, 0.5, 0.2001], ["Sc", "2a", 0, 0, 0.3927], ["Ni", "2b", 0, 0.5, 0.7107]]}}, "values": {"formation_energy_eV_per_atom": -0.138, "energy_above_hull_meV_per_atom": 95, "cohesive_energy_eV_per_atom": 4.37, "band_gap_eV": 0.0, "states_at_fermi_level_per_eV_per_atom": 1.11, "unenhanced_sommerfeld_coefficient_mJ_per_K2_per_mol_of_atoms": 2.62, "density_g_per_cm3": 4.85, "volume_Å3_per_atom": 24.1, "magnetic_order": "none", "dimensions_of_bonding": 3, "is_polar": true, "nearest_neighbours_Å": {"Sc–Ni": 2.58, "Y–Ni": 2.82}, "neighbours": {"Y1": "2 Ni at 2.82 Å (76° apart), 6 Y (2 at 3.33, 2 at 3.47 and 2 at 3.70 Å) and 4 Sc at 3.35 Å", "Y2": "4 Ni at 3.12 Å, 4 Sc (2 at 3.29 and 2 at 3.76 Å) and 6 Y (2 at 3.33, 2 at 3.47 and 2 at 3.70 Å)", "Sc": "2 Ni at 2.58 Å (84° apart), 8 Y (2 at 3.29, 4 at 3.35 and 2 at 3.76 Å) and 2 Sc at 3.47 Å", "Ni": "2 Sc at 2.58 Å and 6 Y (2 at 2.82 and 4 at 3.12 Å)"}, "shortest_distances_of_other_pairs_Å": {"Ni–Ni": 3.47}, "lowest_mixture_of_other_formulas": [{"formula": "ScNi", "space_group": "Pm-3m", "share_of_atoms": 0.5, "formation_energy_eV_per_atom": -0.466, "structure_is_from": "the Materials Project"}, {"formula": "Y", "share_of_atoms": 0.5}], "energy_above_that_mixture_meV_per_atom": 95}, "notes_on_the_results": {"notes": ["Another structure of this formula, one from Alexandria in space group Pnma, lies 60 meV per atom below the crystal. That structure has a formation energy of −0.198 eV per atom and 24.5 Å³ per atom, and is listed with 16 atoms in its primitive cell. On its own mesh of k-points, that structure's gap is zero in r²SCAN.", "No lower state came from starting with parallel or opposed spins."]}, "run_times": {"relaxation_and_ground_state": ["The learned potential PET-OMat, first guess at the structure, which DFT may not use (4 atoms): 7 s on 4 vCPUs (AMD EPYC).", "r²SCAN single point, 11 runs (4 atoms): from 11 s (480 k-points, light settings) to 33 s (480 k-points, spin-polarised, light settings) on 4 vCPUs (Intel Xeon), summing to 4.3 min.", "r²SCAN relaxation (4 atoms, 432 k-points, 6 steps): 34 s on 4 vCPUs (Intel Xeon).", "r²SCAN relaxation (4 atoms, 2,560 k-points, 6 steps): 15 s on 16 vCPUs (AMD EPYC).", "r²SCAN single point with band energies (4 atoms, 480 k-points, bands at 408 k-points): 29 s on 4 vCPUs (Intel Xeon).", "Together these used 26 vCPU-minutes."]}}